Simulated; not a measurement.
{"formula": "AgCuCdGeSe4", "space_group": "I-4", "property": "point defect", "of": {"defect": "Li on Cd's site"}, "method": {"name": "HSE06 supercell at one k-point, with the atoms held where r²SCAN+rVV10 left them after a search in PBEsol, and corrected for its size", "program": "VASP 6.6.1, with our DFT code for the band gap and the permittivities, and pydefect 0.10.1 for the correction", "known_error": "Only two deep acceptors' levels were checked, which were 0.06 and 0.13 eV deeper than measured."}, "notes": ["Charges from +1 to −1 were calculated, in a supercell of 48 atoms whose images lie 10.9 Å apart. There, at one mean-value k-point, away from Γ, VASP relaxed eight defect structures with PBEsol, and then, with r²SCAN+rVV10, the best at each charge that the defect held. A relaxation stops, often at its first step in the second functional, once it is predicted to gain under 4 meV more in the first or 8 meV in the second, and that gain is counted. One that runs out of steps may have up to 50 meV left. The size correction (after Kumagai and Oba) uses a static permittivity of 11.8 to 12.9 by axis, from our DFT code's perturbation theory with r²SCAN. That functional gives this crystal a direct gap of only 0.16 eV, so the permittivity is a rough one, from a coarse k-mesh that avoids the points of high symmetry.", "Only the nearest neighbours are listed, so longer bonds may be left out.", "A shallow level's depth isn't the hybrid's own, since the model takes its mass and permittivity from the study in r²SCAN.", "The remaining notes are on the crystal's structure and ground state.", "r²SCAN+rVV10 puts Cu's and Ag's filled d levels too high, so such a compound's gap is typically 0.6 to 1.1 eV too narrow, and can close."], "caution": "Some of these results are doubtful; see the notes after them.", "structure": {"cell": {"a": 5.863, "c": 11.303}, "sites": [["Ag", "2a", 0, 0, 0], ["Cu", "2b", 0, 0, 0.5], ["Cd", "2c", 0, 0.5, 0.25], ["Ge", "2d", 0, 0.5, 0.75], ["Se", "8g", 0.2134, 0.2544, 0.6222]], "relaxed_in": "r²SCAN+rVV10", "starting_structure": "a calculated one from the Open Quantum Materials Database"}, "values": {"host_band_gap_eV": 0.81, "stable_charges": [0, -1], "transition_levels": [{"charges": "0/-1", "above_valence_band_eV": 0.05, "below_conduction_band_eV": 0.76, "kind": "shallow acceptor"}]}, "ground_state": {"method": "r²SCAN+rVV10", "program": "our DFT code", "energy_above_hull_meV_per_atom": 13, "magnetic_order": "none"}, "notes_on_the_results": {"notes": ["VASP then ran HSE06 on two of the defect's structures and on the perfect cell, with the atoms held. Those are the states that were stable in r²SCAN or might become so, and the hybrid hasn't tested any other charge. The valence-band top is the perfect cell's highest level, moved by r²SCAN's step from its k-point to the true top, and the gap of 0.8 eV is HSE06's by our DFT code.", "As the Fermi level rises through the gap, the defect's charge goes from 0 to −1. (0/−1) is shallow: no deeper state of its hole was found, and a hydrogen-like model with a calculated band mass of 0.59 free-electron masses binds it by roughly 0.051 eV. No positive state was found to be stable in the gap.", "Counting from the valence-band top, the study from r²SCAN+rVV10's energies, in the same gap, has (0/−1) shallow, about 0.051 eV from the valence-band top by a hydrogen-like model.", "At a charge of −1, it has 4 Se at 2.59 Å, where Cd had 4 Se at 2.67 Å.", "In HSE06 some of the charge is in a band at a charge of 0, so that state is left out.", "These further numbers aren't settled. A state at a charge of 0 isn't counted, since some of the charge is in a band. If it is counted, then by HSE06's own states, at 0 and −1, (0/−1) lies 0.18 eV above the valence-band top. The energy of so spread a hole depends on the cell. At its one k-point, the perfect crystal's highest filled level lies 0.11 eV below the valence-band top, and the hole gains up to 0.11 eV by exchange with itself."]}, "run_times": {"this_property": ["Our DFT code, r²SCAN single point, 2 runs (8 atoms): 11 s (4×4×4 k-mesh) and 22 s (200 k-points) on 4 vCPUs (AMD EPYC).", "Our DFT code, r²SCAN single point with band energies, 3 runs (8 atoms): from 16 s (128 k-points, bands at 3 k-points) to 35 s (128 k-points, bands at 97 k-points) on 4 vCPUs (AMD EPYC), summing to 67 s.", "Our DFT code, HSE06 single point with band energies, 2 runs (8 atoms, 75 k-points): 71 s (bands at 3 k-points) and 2.5 min (bands at 1 k-point) on 16 vCPUs.", "Our DFT code, HSE06 single point (8 atoms, 75 k-points): 42 s on 16 vCPUs (AMD EPYC).", "Our DFT code, r²SCAN DFPT permittivity and Born charges with their ground state (8 atoms, 4×4×4 k-mesh): 3.6 min on 16 vCPUs (AMD EPYC).", "Our DFT code, r²SCAN DFPT Γ-point phonons with their ground state (8 atoms, 4×4×4 k-mesh): 11 min on 16 vCPUs (AMD EPYC).", "pydefect, finite-size charge corrections, 8 runs: 3 s each on 4 vCPUs (AMD EPYC), summing to 24 s.", "Its runs, timed or not, include those on the perfect crystal, and the semilocal search for the defect's structures."]}}